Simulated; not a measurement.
{"formula": "Ag2ZnSiS4", "space_group": "Pc", "property": "vacancy", "of": {"defect": "S vacancy", "site": ["S", "2a", 0.4096, 0.3156, 0.2733], "charge": 0}, "method": {"name": "r²SCAN supercell, relaxed in a fixed cell", "program": "dft", "known_error": "In 25 pure metals the vacancy's energy was 0.3 eV from the measured one on average and up to 1.1 eV off, and five vacancies other than O's in compounds with a gap were 0.2 to 1.1 eV too low; no alloy or metallic compound was checked, and of magnetic compounds only two oxides, whose O vacancies were 0.3 and 0.9 eV too high."}, "notes": ["It is in a supercell of 64 atoms that repeats every 12.1 Å.", "In the compound the chemical potential of S is at most its element's, and wherever it is lower, the vacancy costs less by as much.", "Only the neutral defect was calculated, though in a crystal with a gap a charged one may cost less.", "An element's sites are numbered in the order in which the structure lists them.", "The remaining notes are on the crystal's structure and ground state.", "r²SCAN puts Cu's and Ag's filled d levels too high, so such a compound's gap is typically 0.6 to 1.1 eV too narrow, and can close."], "values": {"formation_energy_with_its_atom_put_in_its_element_eV": 2.52, "the_same_with_no_atom_moved_eV": 3.8, "element_as": "orthorhombic S₈ (space group Fddd)", "change_of_net_moment_muB": 0.0}, "structure": {"cell": {"a": 6.427, "b": 6.553, "c": 10.163, "beta": 128.8}, "sites": [["Ag", "2a", 0, 0.1536, 0], ["Ag", "2a", 0.234, 0.3205, 0.7475], ["Zn", "2a", 0.7418, 0.3142, 0.242], ["Si", "2a", 0.4979, 0.184, 0.4951], ["S", "2a", 0.1529, 0.1994, 0.4816], ["S", "2a", 0.4096, 0.3156, 0.2733], ["S", "2a", 0.6124, 0.1265, 0.0075], ["S", "2a", 0.8166, 0.3406, 0.7188]], "relaxed_in": "r²SCAN", "starting_structure": "a calculated one from the Materials Project"}, "ground_state": {"method": "r²SCAN", "program": "dft", "energy_above_hull_meV_per_atom": 0, "magnetic_order": "none"}, "notes_on_the_results": {"notes": ["Of the sites that DFT relaxed, the cheapest is S2.", "Relaxing moves the nearest atoms: 1 Si by 0.23 Å inwards; 1 Zn by 0.62 Å outwards. The distances that shorten by 0.4 Å or more, to under 3.6 Å, are 1 Ag–Ag from 3.97 to 2.72 Å, 1 Ag–Si from 3.80 to 2.60 Å, 1 Ag–Si from 3.93 to 2.66 Å, 1 Ag–Ag from 3.67 to 3.16 Å, 2 Ag–Zn from 3.91 to 3.45 Å, 1 Ag–S from 4.47 to 3.32 Å and 1 more, which may include new bonds. Further out, 2 Ag move by 1.1 Å.", "The crystal's gap in r²SCAN is 2.25 eV, and the vacancy leaves no level deep in it, and no free electrons or holes. Its filled levels lie in the valence band or near it, so any electrons that it frees lie that low, which doesn't rule out a deep donor.", "A learned potential (PET-OMat) gave DFT its first guesses. It also pushed the atoms around this vacancy to look for other minima, and found three low ones. One of those led DFT to the form that counts. Such a search can miss a still lower one. From the undistorted crystal, DFT reached the same energy. Also relaxed: S2 from its first guess, 0.03 eV higher (its largest move is Ag's 1.62 Å and its shortest new contact is Ag–Si at 2.49 Å); S1 from its first guess, 0.11 eV higher (its largest move is Ag's 1.32 Å and its shortest new contact is Ag–Si at 2.53 Å); S4 from its first guess, 0.14 eV higher (its largest move is Ag's 1.38 Å and its shortest new contact is Ag–Si at 2.46 Å); S3 from its first guess, 0.17 eV higher; S3 from a pushed guess, 0.35 eV higher; S1 from a pushed guess, 0.54 eV higher; S3 from another pushed guess, 0.54 eV higher; S4 from a pushed guess, 0.61 eV higher; S2 from another pushed guess, 0.61 eV higher; S3 from another pushed guess, 0.65 eV higher; S2 from another pushed guess, 0.67 eV higher; S4 from another pushed guess, 0.87 eV higher; and 1 more."]}, "run_times": {"this_property": ["The learned potential PET-OMat, relaxations of a supercell with a vacancy (63 atoms, 4 defect positions): 2.0 min on 16 vCPUs (Intel Xeon).", "r²SCAN relaxation in a fixed cell, 24 runs (4 k-points): from 25 s (63 atoms, 5 steps) to 2.9 min (63 atoms, 12 steps) on 16 vCPUs (AMD EPYC), summing to 16 min.", "r²SCAN single point, 54 runs (63 atoms): from 13 s (4 k-points) to 2.2 min (4 k-points, spin-polarised) on 16 vCPUs (AMD EPYC), summing to 29 min.", "r²SCAN single point, 2 runs (16 atoms): 10 s (16 k-points) and 20 s (64 k-points) on 4 vCPUs (AMD EPYC).", "Together these used 13 vCPU-hours.", "Its runs, timed or not, include those on the perfect crystal, but not any shared ones behind its element's energy."]}}